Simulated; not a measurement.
{"formula": "MgHfZn2", "space_group": "P4/mmm", "property": "orbital make-up of the electronic states", "method": {"name": "r²SCAN, with Löwdin's projections of the states", "program": "our DFT code", "known_error": "In our tests on 61 crystals, our DFT code and VASP agreed within 0.05 eV on a centre and 1 point on a share nine times in ten, but another choice of orbitals often changes a share by 10 to 60% of itself, and typically moves a centre by 0.1 eV, or by 0.3 for an early metal's d and 0.7 for a metal's p."}, "notes": ["Our DFT code projects the states on free atoms' orbitals, made orthogonal by Löwdin's method, and our own script averages over energy, so counts and shares are approximate.", "A shell's centre is the mean energy of the middle 80% of its filled states, over all its element's atoms, and its marks are the means around their 10% and 90% points. Its count includes its share of the bonds, so a formally empty shell has one too.", "In our tests against measurement (in arXiv:1505.05245 and arXiv:2007.11150), r²SCAN put the d states of Zn and Cd 1.6 to 3.2 eV too high.", "Energies are from the Fermi level, and states are counted down to −17 eV. A shell may have gaps between its marks, so its centre is a mean and needn't be a level. Weight in a distant band can pull a mark far out, and the centre too.", "Densities of states are of both spins, and are converged to about 5%, except beside narrow peaks and in dips. Those at the Fermi level are averaged over about 0.1 eV, so beside a steep edge they take in its tail.", "The rest of the states lies in shells that aren't named, such as most elements' outer s, or in no orbital, as between the atoms. Most metals' empty p shells aren't projected on, so their neighbours' counts and shares take in part of that weight.", "These states are calculated without spin–orbit coupling, which would split Hf 5d."], "values": {"filled_shells": {"Hf 5d": {"electrons_per_atom": 3.7, "centre_eV": -1.86, "lower_mark_eV": -5.3, "upper_mark_eV": -0.3}, "Zn 3d": {"electrons_per_atom": 9.9, "centre_eV": -7.47, "lower_mark_eV": -7.7, "upper_mark_eV": -7.3}}, "states_at_the_fermi_level_per_eV_per_atom": 0.45, "mean_states_per_eV_per_atom_in_ranges_from_the_fermi_level": {"−1.5 to 0 eV": 0.55, "−0.3 to 0 eV": 0.53, "0 to 0.3 eV": 0.37, "0 to 1.5 eV": 0.31}, "shares_at_the_fermi_level_percent": {"Hf 5d": 62, "Zn 3d": 1, "the rest": 37}, "states_at_the_fermi_level_per_eV_per_atom_of_its_element": {"Hf 5d": 1.1, "Zn 3d": 0.013}}, "structure": {"cell": {"a": 3.098, "c": 7.241}, "sites": [["Mg", "1a", 0, 0, 0], ["Hf", "1b", 0, 0, 0.5], ["Zn", "2h", 0.5, 0.5, 0.2438]], "relaxed_in": "r²SCAN", "starting_structure": "a calculated one from the Alexandria database"}, "ground_state": {"method": "r²SCAN", "program": "our DFT code", "energy_above_hull_meV_per_atom": 50, "magnetic_order": "none"}, "notes_on_the_results": {"notes": ["Within 1.5 eV of the Fermi level the density of states, per eV and atom and averaged over about 0.1 eV, is highest (0.65) at −1.35 eV. It stays above half of that from −2.43 to +0.72 eV, which reaches beyond those 1.5 eV. Within 1.5 eV of the Fermi level it is lowest (0.16) at +1.35 eV."]}, "run_times": {"this_property": ["Our DFT code, r²SCAN single point with density of states (4 atoms, 605 k-points, 3,969-point k-mesh for the density of states): 15 s on 4 vCPUs (AMD EPYC)."]}}